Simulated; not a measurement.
{"property": "how strain changes a point defect's energies", "host": "fcc Al", "formula": "Al", "defect": "Co on a site of Al", "symbol": "Co_Al", "method": "Plane-wave PAW DFT, in a supercell of 108 sites with 8×8×8 k-points, Methfessel–Paxton smearing of 0.2 eV and the defect's own symmetry, at 0 K and without vibrations, dispersion or spin–orbit coupling. It started on that site and was rattled and relaxed, and no other site was searched. PBEsol relaxed the atoms to 0.005 eV/Å without strain, and to 0.01 at each strain of the series. r²SCAN and RPBE each moved the atoms again, without strain. Each method has its own lattice and elastic constants, and its cutoff's middle is 390 eV in PBEsol, 570 eV in r²SCAN and 390 eV in RPBE. Each relaxed cell was searched for lower electronic states of that symmetry. A strained one starts from the unstrained structure and magnetic order, so another form may come lower under strain. Dipoles come from the stress less the perfect supercell's, averaged over the defect's own symmetry.", "known_error": "On about 4×4×4 k-points the main method (PBEsol, or RPBE in Fe, Co and Ni) missed 63 measured volumes of solutes and vacancies in elemental metals by just over 25% of their mean size on average, with every clear sign right, which narrowly fails a mark that was set beforehand. It was worst in iron and for both vacancies that were checked, whose contractions came out about twice the measured ones. No compound was checked. The series' departures from straight lines depend on the k-mesh, and are unsure.", "definitions": "Strain and stress are positive in tension. The conventional cell's a lies along x and its b in the plane of x and y, and tensors are listed as xx, yy, zz, yz, xz and xy. The elastic dipole is minus the formation energy's slope in the strain, with the atoms' chemical potentials fixed. The relaxation volume is that energy's slope in the pressure, where 1 Å³ is 6.24 meV/GPa. It's the crystal's change of volume at a fixed number of sites. An atom's listed neighbours are only its nearest, and may leave out bonds that are over about a tenth longer. Under biaxial strain the crystal is a film on the named plane with a free face, and under uniaxial stress a bar along the named direction with free sides, both by linear elasticity.", "notes": [], "host_crystal": {"space_group": "Fm-3m", "a_b_c_Å": {"PBEsol": [4.015, 4.015, 4.015], "r²SCAN": [3.994, 3.994, 3.994], "RPBE": [4.065, 4.065, 4.065]}, "volume_per_atom_Å3": {"PBEsol": 16.18, "r²SCAN": 15.93, "RPBE": 16.8}, "bulk_modulus_GPa": {"PBEsol": 82, "r²SCAN": 92, "RPBE": 76}, "elastic_constants_in_PBEsol_GPa": {"C11": 118, "C12": 64, "C44": 36}}, "structure_in_PBEsol": {"point_group_within_0.04_Å": "m-3m", "in_words": "One Co has 12 Al at 2.74 Å, and lies on a site of Al, which in the perfect crystal has 12 neighbours at a mean 2.84 Å.", "nearest_atoms_Å": ["Co 0.00 0.00 0.00", "Al 1.94 1.94 0.00", "Al 1.94 0.00 1.94", "Al 1.94 0.00 -1.94", "Al -1.94 1.94 0.00", "Al -1.94 -1.94 0.00", "Al 0.00 -1.94 -1.94", "Al -1.94 0.00 1.94", "Al 0.00 1.94 1.94", "Al 0.00 -1.94 1.94", "Al 1.94 -1.94 0.00", "Al -1.94 0.00 -1.94", "Al 0.00 1.94 -1.94"]}, "Bader_charges_and_volumes_in_PBEsol": "Co -1.17 e and 18.0 Å³", "elastic_dipole_eV": {"PBEsol": [-6.7, -6.7, -6.7, 0.0, 0.0, 0.0], "r²SCAN": [-6.4, -6.4, -6.4, 0.0, 0.0, 0.0], "RPBE": [-6.1, -6.1, -6.1, 0.0, 0.0, 0.0]}, "relaxation_volume_Å3": {"PBEsol": -13.1, "r²SCAN": -11.1, "RPBE": -12.9}, "slopes_of_the_formation_energy": {"meV_per_%_of_biaxial_strain": {"(1 1 1)": {"PBEsol": 75, "r²SCAN": 76, "RPBE": 66}}, "meV_per_%_of_strain_under_uniaxial_stress": {"[1 0 0]": {"PBEsol": 20, "r²SCAN": 22, "RPBE": 18}}}, "agreement_of_the_methods": "Each of the defect's volumes and slopes has 3 methods. Of the 3 that aren't close to zero, they agree on every sign, and their range is a median 15% of the largest size.", "series_in_PBEsol": {"hydrostatic_pressure": {"volume_change_%": [-1.5, 0.0, 1.5], "pressure_GPa": [1.28, 0.0, -1.19], "defect": {"change_in_formation_energy_meV": [-101, 0, 100], "mean_distance_from_Co_to_its_12_nearest_Al_Å": [2.726, 2.737, 2.748]}}, "biaxial_strain_on_(1 1 1)": {"strain_%": [-2.0, -1.0, 0.0, 1.0, 2.0], "stress_GPa": [-3.16, -1.48, 0.0, 1.28, 2.36], "volume_change_per_unit_strain": 1.12, "defect": {"change_in_formation_energy_meV": [-133, -70, 0, 78, 147], "mean_distance_from_Co_to_its_12_nearest_Al_Å": [2.722, 2.73, 2.737, 2.745, 2.753]}}, "uniaxial_stress_along_[1 0 0]": {"strain_%": [-1.0, 0.0, 1.0], "stress_GPa": [-0.74, 0.0, 0.73], "volume_change_per_unit_strain": 0.3, "defect": {"change_in_formation_energy_meV": [-15, 0, 26], "mean_distance_from_Co_to_its_12_nearest_Al_Å": [2.736, 2.737, 2.739]}}}, "run_times": ["PBEsol relaxation, in the DFT code (108 atoms): 47 s on 32 vCPUs (AMD EPYC).", "PBEsol relaxation and search for lower states of the perfect supercell, in the DFT code (108 atoms): 41 s on 16 vCPUs (AMD EPYC).", "PBEsol relaxation and search for lower states, in the DFT code (108 atoms): 98 s on 32 vCPUs (AMD EPYC).", "PBEsol relaxations and searches for lower states under strain of the perfect supercell, in the DFT code, 3 runs (108 atoms): 75 to 304 s each on 16 vCPUs (AMD EPYC).", "PBEsol relaxations and searches for lower states under strain, in the DFT code, 3 runs (108 atoms): 219 to 957 s each on 32 vCPUs (AMD EPYC).", "r²SCAN relaxation and search for lower states of the perfect supercell, in the DFT code (108 atoms): 106 s on 16 vCPUs (AMD EPYC).", "r²SCAN relaxation and search for lower states, in the DFT code (108 atoms): 572 s on 32 vCPUs (AMD EPYC).", "RPBE relaxation and search for lower states of the perfect supercell, in the DFT code (108 atoms): 39 s on 16 vCPUs (AMD EPYC).", "RPBE relaxation and search for lower states, in the DFT code (108 atoms): 124 s on 32 vCPUs (AMD EPYC)."]}